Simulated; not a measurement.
{"formula": "PrSF", "space_group": "P4/nmm", "property": "band gap under pressure", "method": {"name": "r²SCAN, from cells of slightly less and more volume with the shape and atoms relaxed, at 0 K", "program": "our DFT code", "known_error": "In our tests of r²SCAN on nine mostly stiff crystals without moments, the gap's dE/d ln V was on average 1.0 eV from the measured one and its dE/dP 7 meV per GPa, though a soft crystal's error per GPa can be many times that; none of those tests used our PAW files with 4f in the core."}, "notes": ["With 4f held in the core, the band edges are those of the other electrons, and the real crystal may have a 4f level between them.", "The remaining notes are on the crystal's structure and ground state.", "Pr is calculated as trivalent, with its 4f electrons held in the core, so their moment and levels are left out. Its PAW file is pslibrary's, regenerated with an added f projector that was set by agreement with VASP.", "Pr's filled 4f level can really lie above the anions' bands, and narrow the gap greatly.", "The gap in r²SCAN is typically 20 to 30% too narrow, by our tests."], "values": {"gap_slope_with_pressure_meV_per_GPa": -20.0, "gap_slope_with_log_volume_eV": 2.09, "least_direct_gap_slope_with_log_volume_eV": 2.09, "hydrostatic_bulk_modulus_GPa": 105}, "structure": {"origin_choice": 2, "cell": {"a": 3.988, "c": 6.969}, "sites": [["Pr", "2c", 0.25, 0.25, 0.2285], ["S", "2c", 0.25, 0.25, 0.6495], ["F", "2a", 0.75, 0.25, 0]], "relaxed_in": "r²SCAN", "starting_structure": "a measured one from the Crystallography Open Database"}, "ground_state": {"method": "r²SCAN", "program": "our DFT code", "energy_above_hull_meV_per_atom": 0, "band_gap_eV": 1.68, "magnetic_order_without_4f_moments": "none"}, "notes_on_the_results": {"notes": ["With 2% less and more volume (steps of 0.02 in ln V), and the shape and atoms relaxed, the pressure changes by +2.18 and −2.00 GPa, which is a bulk modulus of 105 GPa. Each 1% of volume changes a by 0.31% and c by 0.37%.", "The r²SCAN gap changes by −43 meV when squeezed and by +40 meV when stretched, so dE/d ln V is 2.09 eV and dE/dP is −20.0 meV per GPa.", "The gap stays direct, so the least direct gap has nearly the same slope."]}, "run_times": {"this_property": ["Our DFT code, r²SCAN relaxation in a fixed cell, 5 runs (6 atoms, 384 k-points): from 11 s (2 steps) to 15 s (4 steps) on 4 vCPUs (AMD EPYC), summing to 62 s.", "Our DFT code, r²SCAN single point with band energies, 3 runs (6 atoms, bands at 42 k-points): from 6 s (96 k-points) to 8 s (72 k-points) on 4 vCPUs (AMD EPYC), summing to 21 s.", "Together these used 5.5 vCPU-minutes."]}}